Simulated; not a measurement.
{"material": "amorphous SiO₂/largely crystalline HfO₂ with an oxide layer of 75% Ge and 25% Be", "family": "dipole layers between amorphous silica and largely crystalline hafnia", "design": {"dopant": "Ge", "codopant": "Be", "share": 25}, "added_cations_1e14_per_cm2": {"Be": 1.81, "Ge": 5.44}, "method": "Learned potentials made this structure. NEP89 quenched the two films, and PET-MAD relaxed them, and then, with every mass set to 25 u, melted the middle of the stack at 5000 K, held it at 3200 K for 4.5 ps, cooled it to 1400 K in 9 ps and then to 100 K, and relaxed it. r²SCAN at 500 eV (PAW, Γ point, dipole correction) then relaxed it for up to 12 steps, towards 0.12 eV/Å. Atoms tagged 0 stayed where the potentials put them, and those tagged 2 moved as one body. The undoped stacks' and crystalline oxides' values were calculated beforehand in the DFT code, with the same PAW files. A threshold shift is the vacuum step of a blank, which is the same stack with a layer of HfO₂, less this stack's.", "check_against_measurements": "This method missed its check: for six elements, differences between mean shifts were 0.32 V off, where 0.25 was allowed and predicting no change gives 0.44. That supports a large change's direction, and not its size. The other quantities are unchecked. No measured shift was compared for Be. No measured shift was compared for Ge.", "limits": "There is no silicon channel, gate metal or fixed charge, and the layer was put at the interface by hand. The potentials have no explicit long-range electrostatics. PET-MAD's energies favour large dipoles more than r²SCAN's do, so it probably exaggerates differences between layers. The slab's free faces can set its gap. The melt's height is fixed by an assumed volume for each oxide, which the added thickness mostly repeats.", "note": "This is one small glass. Its step scatters from glass to glass by 0.6 to 1.2 V, depending on the layer, so only the mean of many is a prediction. A state's shares are as the DFT code divides it among the atoms, and another division would give other shares.", "zero_of_the_shifts": "The blank only adds HfO₂ to HfO₂, which should shift nothing, yet its vacuum step lies 0.26 ± 0.05 V from that of the stack with no layer, for an unknown cause. So the zero of these shifts is unsure by about that much, and those from the blank were mostly more negative than the measured ones. This layer's mean shift is negative from the blank and positive from the stack with no layer, so the calculation doesn't show which way it moves a threshold.", "threshold_shift_of_all_cells_V": {"mean": -0.013, "standard_error": 0.083, "cells": 125, "mean_from_the_stack_with_no_layer": 0.26}, "r2SCAN": {"vacuum_step_hafnia_less_silica_eV": -0.577, "slab_gap_eV": 3.819, "highest_filled_state_shares": {"Si": 0.0, "O": 0.95, "Hf": 0.05, "Ge": 0.0, "Be": 0.0}, "lowest_empty_state_shares": {"Si": 0.02, "O": 0.6, "Hf": 0.12, "Ge": 0.25, "Be": 0.01}, "threshold_shift_V": -1.505, "largest_force_left_eV_per_angstrom": 0.099, "dopants": {"Be": {"effective_coordination_number": 3.63, "oxygen_bond_angstrom": 1.647, "share_of_its_oxygens_on_Si": 0.12, "share_of_its_oxygens_on_Hf": 0.88}, "Ge": {"effective_coordination_number": 4.1, "oxygen_bond_angstrom": 1.761, "share_of_its_oxygens_on_Si": 0.24, "share_of_its_oxygens_on_Hf": 0.62}}, "Si_O_Si_bridges": 43, "oxygens_on_one_Si": 10, "O_O_bonds": 0}, "structure_from_the_learned_potentials": {"cell_angstrom": [10.5, 10.5, 29.0], "elements": "Si Si Si O O Si O Si O O O O O Si O Si O Si O O O Si O O Si O O O O O Si Si Si O Si Si O Si O O O O Si O Si O O O O O Si Si O O O Si Si O O O Si O O Si O O O O O O O O Hf O O O Hf O O O O O O O O O O O Hf Hf O O O O Hf O Hf Hf Hf Hf Hf O O O O Hf O Hf O Hf Hf O O O O Hf O O Hf O Hf Hf Hf O O Hf Hf O Hf Hf O O O O Hf O O O O O O O O O O O Ge O O O O O O Be Ge O O Ge O O O Be Ge O Ge Ge", "tags": "1000001001111010101000100000111111001100000110100011111111101111011010001222122122122221111112211121212112121222112111222112211122122121112212211111111111111111111111", "positions_angstrom": [[3.605, 6.453, 12.112], [4.351, 6.326, 8.974], [2.448, 8.462, 8.125], [2.838, 4.144, 6.285], [7.627, 9.33, 5.427], [5.653, 1.527, 7.874], [5.219, 0.685, 9.174], [7.677, 0.293, 6.121], [6.146, 0.677, 6.555], [0.145, 5.062, 13.822], [9.911, 7.986, 10.609], [3.744, 6.314, 10.494], [4.38, 7.78, 12.564], [7.079, 5.138, 6.227], [8.174, 1.765, 11.71], [1.261, 4.443, 6.535], [1.793, 3.552, 10.634], [0.442, 7.311, 6.476], [3.975, 9.938, 11.186], [1.574, 8.473, 6.741], [0.241, 3.421, 5.733], [9.214, 2.897, 6.05], [8.486, 4.294, 12.326], [8.537, 1.519, 5.391], [8.112, 7.9, 6.057], [5.745, 7.101, 8.815], [7.882, 7.853, 7.678], [10.353, 6.924, 7.926], [9.797, 3.586, 10.214], [10.257, 0.017, 11.848], [0.308, 7.241, 9.499], [8.901, 0.362, 11.053], [8.389, 8.046, 11.073], [0.66, 5.84, 10.204], [7.291, 6.694, 8.667], [4.309, 4.074, 6.963], [8.283, 10.463, 13.684], [7.359, 9.131, 13.539], [3.362, 9.729, 8.473], [4.557, 2.524, 7.276], [8.149, 4.062, 5.666], [8.451, 0.153, 7.539], [8.473, 1.536, 8.408], [7.946, 9.601, 10.749], [3.825, 0.116, 9.728], [7.405, 5.312, 7.819], [1.497, 8.317, 9.413], [3.285, 7.091, 8.039], [7.002, 2.208, 8.477], [9.685, 7.836, 5.623], [4.499, 9.378, 12.626], [9.274, 3.073, 11.643], [7.781, 6.811, 10.2], [2.069, 6.561, 12.724], [10.332, 2.441, 12.717], [0.579, 0.962, 12.908], [2.614, 2.256, 11.118], [9.32, 1.066, 9.681], [2.033, 1.353, 12.332], [4.376, 4.826, 8.398], [1.249, 6.23, 14.101], [8.062, 7.93, 12.658], [4.064, 2.76, 11.602], [0.694, 4.307, 9.734], [0.984, 4.418, 8.154], [2.75, 1.312, 9.826], [3.849, 9.883, 14.012], [9.368, 2.627, 7.648], [7.565, 9.091, 18.42], [7.318, 6.586, 5.493], [1.026, 5.926, 5.897], [5.529, 4.662, 6.038], [1.582, 9.948, 19.495], [3.839, 6.467, 21.787], [6.326, 1.221, 23.546], [3.839, 9.967, 21.788], [5.58, 9.898, 19.202], [6.368, 6.468, 21.589], [1.121, 6.463, 21.61], [2.357, 5.195, 19.628], [6.325, 4.719, 23.543], [3.526, 1.213, 23.607], [5.266, 1.196, 20.046], [8.766, 8.215, 23.609], [1.08, 4.714, 23.566], [6.326, 8.224, 23.539], [9.095, 2.96, 21.795], [0.63, 0.231, 14.338], [7.219, 10.152, 16.491], [4.86, 2.587, 16.019], [5.078, 8.109, 19.907], [0.868, 6.248, 17.415], [8.686, 3.115, 14.807], [6.368, 9.974, 21.585], [2.378, 6.464, 23.19], [6.308, 1.193, 15.46], [0.774, 6.679, 19.514], [6.019, 2.995, 19.423], [10.213, 1.212, 22.089], [7.537, 1.828, 13.904], [7.619, 9.965, 23.174], [9.406, 7.976, 16.761], [1.122, 9.965, 21.609], [3.403, 1.136, 16.472], [6.083, 2.983, 13.412], [2.377, 2.963, 23.189], [4.651, 2.501, 18.021], [10.21, 4.712, 22.092], [5.393, 9.572, 17.136], [7.618, 6.465, 23.176], [2.377, 9.964, 23.19], [9.095, 9.963, 21.793], [2.411, 7.873, 19.418], [2.253, 1.566, 19.177], [6.37, 2.963, 21.587], [1.484, 3.358, 19.22], [6.15, 4.102, 16.288], [0.011, 8.444, 19.965], [7.618, 2.962, 23.176], [3.526, 8.214, 23.606], [4.957, 4.717, 22.07], [0.237, 9.466, 15.874], [3.98, 6.437, 19.38], [1.123, 2.959, 21.607], [3.841, 2.966, 21.791], [9.396, 1.122, 18.269], [3.723, 9.798, 15.993], [9.068, 5.172, 16.733], [4.956, 8.218, 22.068], [4.958, 1.217, 22.069], [3.674, 3.175, 14.556], [1.082, 8.216, 23.567], [8.764, 4.712, 23.607], [10.314, 0.958, 19.984], [10.211, 8.215, 22.092], [7.686, 3.872, 18.874], [7.333, 1.056, 18.281], [0.48, 10.247, 17.812], [1.082, 1.216, 23.566], [8.768, 1.211, 23.608], [10.387, 4.666, 19.869], [9.096, 6.464, 21.797], [3.525, 4.716, 23.604], [5.041, 4.704, 19.908], [7.788, 5.797, 14.576], [6.838, 6.66, 17.279], [8.97, 4.646, 13.982], [9.072, 6.408, 18.989], [7.02, 8.739, 15.06], [6.076, 9.728, 12.733], [3.577, 10.172, 18.674], [2.067, 8.893, 16.27], [2.213, 3.796, 17.366], [3.467, 1.262, 18.182], [7.307, 5.356, 16.209], [4.443, 5.266, 12.801], [9.11, 0.286, 16.347], [4.486, 3.568, 13.079], [2.384, 5.669, 15.113], [3.817, 6.208, 17.434], [10.148, 2.996, 18.082], [10.258, 6.712, 16.336], [2.379, 5.434, 16.833], [0.349, 7.343, 14.922], [9.194, 4.56, 18.474], [8.194, 7.54, 17.999]]}, "structure_after_r2SCAN": {"cell_angstrom": [10.5, 10.5, 29.0], "elements": "Si Si Si O O Si O Si O O O O O Si O Si O Si O O O Si O O Si O O O O O Si Si Si O Si Si O Si O O O O Si O Si O O O O O Si Si O O O Si Si O O O Si O O Si O O O O O O O O Hf O O O Hf O O O O O O O O O O O Hf Hf O O O O Hf O Hf Hf Hf Hf Hf O O O O Hf O Hf O Hf Hf O O O O Hf O O Hf O Hf Hf Hf O O Hf Hf O Hf Hf O O O O Hf O O O O O O O O O O O Ge O O O O O O Be Ge O O Ge O O O Be Ge O Ge Ge", "tags": "1000001001111010101000100000111111001100000110100011111111101111011010001222122122122221111112211121212112121222112111222112211122122121112212211111111111111111111111", "positions_angstrom": [[3.6, 6.527, 12.089], [4.351, 6.326, 8.974], [2.448, 8.462, 8.125], [2.838, 4.144, 6.285], [7.627, 9.33, 5.427], [5.653, 1.527, 7.874], [5.224, 0.678, 9.165], [7.677, 0.293, 6.121], [6.146, 0.677, 6.555], [0.171, 5.179, 13.789], [9.902, 8.047, 10.574], [3.74, 6.355, 10.478], [4.376, 7.846, 12.548], [7.079, 5.138, 6.227], [8.18, 1.864, 11.646], [1.261, 4.443, 6.535], [1.841, 3.627, 10.616], [0.442, 7.311, 6.476], [3.962, 10.001, 11.193], [1.574, 8.473, 6.741], [0.241, 3.421, 5.733], [9.214, 2.897, 6.05], [8.533, 4.388, 12.301], [8.537, 1.519, 5.391], [8.112, 7.9, 6.057], [5.745, 7.101, 8.815], [7.882, 7.853, 7.678], [10.353, 6.924, 7.926], [9.828, 3.608, 10.19], [10.292, 0.096, 11.81], [0.3, 7.27, 9.494], [8.906, 0.429, 11.059], [8.385, 8.112, 11.052], [0.635, 5.874, 10.21], [7.291, 6.694, 8.667], [4.309, 4.074, 6.963], [8.298, 10.6, 13.549], [7.401, 9.239, 13.512], [3.362, 9.729, 8.473], [4.557, 2.524, 7.276], [8.149, 4.062, 5.666], [8.451, 0.153, 7.539], [8.473, 1.536, 8.408], [7.948, 9.669, 10.731], [3.819, 0.138, 9.718], [7.405, 5.312, 7.819], [1.504, 8.324, 9.412], [3.285, 7.091, 8.039], [7.002, 2.208, 8.477], [9.685, 7.836, 5.623], [4.508, 9.439, 12.627], [9.287, 3.146, 11.623], [7.783, 6.856, 10.196], [2.061, 6.657, 12.662], [10.316, 2.501, 12.72], [0.605, 1.042, 12.87], [2.66, 2.322, 11.076], [9.338, 1.077, 9.663], [2.049, 1.455, 12.294], [4.376, 4.826, 8.398], [1.273, 6.347, 14.06], [8.095, 8.02, 12.644], [4.12, 2.808, 11.547], [0.712, 4.347, 9.731], [0.984, 4.418, 8.154], [2.771, 1.363, 9.789], [3.881, 9.965, 14.016], [9.368, 2.627, 7.648], [7.643, 9.264, 18.41], [7.318, 6.586, 5.493], [1.026, 5.926, 5.897], [5.529, 4.662, 6.038], [1.677, 10.146, 19.432], [3.963, 6.691, 21.718], [6.45, 1.445, 23.477], [3.963, 10.19, 21.719], [5.679, 10.09, 19.171], [6.492, 6.691, 21.52], [1.245, 6.687, 21.541], [2.476, 5.404, 19.558], [6.449, 4.942, 23.474], [3.651, 1.437, 23.537], [5.409, 1.406, 19.985], [8.89, 8.439, 23.54], [1.205, 4.938, 23.497], [6.45, 8.447, 23.47], [9.22, 3.184, 21.725], [0.691, 0.314, 14.291], [7.3, 10.346, 16.482], [4.906, 2.75, 15.998], [5.177, 8.312, 19.853], [0.946, 6.374, 17.365], [8.71, 3.267, 14.807], [6.492, 10.198, 21.516], [2.502, 6.688, 23.12], [6.374, 1.377, 15.426], [0.878, 6.887, 19.453], [6.125, 3.21, 19.361], [10.337, 1.436, 22.02], [7.596, 1.972, 13.869], [7.743, 10.189, 23.105], [9.506, 8.135, 16.762], [1.247, 10.189, 21.539], [3.482, 1.278, 16.437], [6.171, 3.122, 13.304], [2.502, 3.186, 23.12], [4.743, 2.655, 17.99], [10.334, 4.936, 22.023], [5.487, 9.729, 17.104], [7.743, 6.689, 23.107], [2.502, 10.188, 23.121], [9.219, 10.187, 21.723], [2.506, 8.078, 19.338], [2.346, 1.756, 19.124], [6.494, 3.187, 21.517], [1.616, 3.563, 19.158], [6.191, 4.281, 16.252], [0.107, 8.656, 19.885], [7.742, 3.185, 23.106], [3.65, 8.438, 23.536], [5.081, 4.94, 22.001], [0.308, 9.596, 15.859], [4.087, 6.645, 19.308], [1.247, 3.182, 21.538], [3.965, 3.189, 21.721], [9.531, 1.356, 18.161], [3.791, 9.926, 16.008], [9.14, 5.368, 16.672], [5.08, 8.442, 21.999], [5.082, 1.44, 22.0], [3.738, 3.24, 14.484], [1.206, 8.44, 23.497], [8.889, 4.935, 23.538], [10.393, 1.193, 19.9], [10.336, 8.438, 22.022], [7.815, 4.032, 18.793], [7.476, 1.241, 18.184], [0.577, 10.47, 17.741], [1.206, 1.44, 23.497], [8.892, 1.435, 23.539], [10.512, 4.861, 19.807], [9.22, 6.688, 21.728], [3.649, 4.94, 23.535], [5.162, 4.922, 19.825], [7.815, 5.937, 14.527], [6.915, 6.842, 17.249], [8.997, 4.778, 13.956], [9.157, 6.583, 18.959], [7.144, 8.903, 15.057], [6.085, 9.767, 12.717], [3.678, 10.365, 18.63], [2.136, 9.022, 16.276], [2.406, 3.971, 17.309], [3.562, 1.443, 18.139], [7.364, 5.531, 16.18], [4.433, 5.336, 12.766], [9.193, 0.443, 16.256], [4.546, 3.641, 13.012], [2.44, 5.803, 15.044], [3.894, 6.446, 17.357], [10.304, 3.23, 17.98], [10.316, 6.845, 16.309], [2.48, 5.616, 16.767], [0.394, 7.467, 14.887], [9.317, 4.76, 18.411], [8.271, 7.72, 17.978]]}, "run_times": ["melt and quench of 2 cells with the learned potential PET-MAD, 64 runs (166 atoms): 2,776 to 7,722 s each on 4 vCPUs (AMD EPYC, Intel Xeon).", "r²SCAN relaxation, 128 runs (166 atoms): 108 to 814 s each on 16 vCPUs (AMD EPYC, Intel Xeon).", "HSE06 single point, 4 runs (166 atoms): 473 to 689 s each on 16 vCPUs (AMD EPYC)."]}